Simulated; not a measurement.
{"title": "Solution and diffusion of F in amorphous Ti₃₅Si₂₂N₄₃", "host": "amorphous Ti₃₅Si₂₂N₄₃", "guest": "F", "method": "Plane-wave PAW DFT in VASP 6.6.1, as means over periodic cells of 100 to 120 atoms that learned potentials quenched. The learned potential PET-MAD-S 1.6 mapped the guest's sites and hops. r²SCAN chose among them, and relaxed the lowest site and the highest saddle. PBEsol and RPBE are single points on those structures, scaled to their own volumes of the host, and may themselves prefer others. The searches, relaxations and vibrations used 400 eV, the k-point (¼, ¼, ¼), Gaussian smearing of 0.15 eV and, for most elements, cheaper PAW files. The final single points used 500 eV, a shifted 2×2×2 mesh and smearing of 0.1 eV, extrapolated to none, with the files N_GW_new, F_GW_new, Si, Ti_sv. Atoms were moved without spin. r²SCAN's final run was repeated from starting moments for the glass alone, and for another structure if that or a rough test of its own gained over 0.01 eV. The lower counts, and the other methods have no spin. r²SCAN favours moments, so a few μB in a cell needn't mean that the real glass is magnetic. The potential's own forces on the glass alone were subtracted from it, and we added weak springs against the glass's rearrangements, which it puts too low. Sites and tops were ranked by DFT's single points, less the potential's estimate of their further relaxation, and it also chose the steps of DFT's relaxations. The highest saddle was converged on DFT's forces, has a negative curvature along its mode, and was relaxed to both sides. The energies of the other sites and tops are r²SCAN's single points at structures that the potential relaxed, and so are too high, and can lie over the converged saddle. The chain's neighbours and jumps are all the potential's, and its sample of places is spread evenly over the potential's ranking.", "lab_check": "This sort of case hasn't been checked against measurements. For H in metallic glasses, the same calculation mostly gave barriers that were too high, by 30 to 80%, and too low a D.", "known_errors": "Six cells with H, O or F were repeated in r²SCAN in four ways: on a 3×3×3 mesh, at 600 eV with more exact PAW files, relaxed on the final settings, and in a second program (our DFT code). The activation energy of diffusion moved by at most 0.08 eV or 6%, and the solution energy by at most 0.03 eV or 14% for H, and 0.11 eV or 3% for O and F. The search can err by more. A harder map, from another seed, changed neither energy in three cells with H. In six with O or F it left the solution energy alone, and changed the activation energy by −7 to +3%, or once by −13% through a fall of the glass's own. In three with Cl it moved the solution energy by −0.9 to +0.2 eV (up to 70%), and the activation energy by −8 to +39%. Relaxing four more sites in DFT gave a lower total energy in 2 of 12 cells with O or F, by 8 and 24% of the activation energy, perhaps through falls of the glass's own. No other guest had these tests. They came before a further search, with the guest in each host atom's place, which a cell names if it had it. Between the cells of one glass, the activation energy of diffusion has a standard deviation of about 15%. The solution energy's is 0.06 eV for H in alloys and 0.2 eV in nitrides and carbides (of a typical 0.4 eV), 0.2 to 0.3 eV for N, O and F (about 10%), 0.3 to 0.4 eV for B, C and Cl (35 to 50%), and 0.2, 0.45 and 0.7 eV for He, S and Ar (about 20%). Br's is 0.7 eV, as large as its typical value. A smaller difference between two hosts may be chance.", "the_host": {"cells": "3 periodic cells with no surface, chosen from four or five for a low energy and no strong Bragg peak, though so small a cell can be partly ordered or demixed. Learned potentials quenched them from the melt (NEP89, under 1 GPa, at about 90 K/ps; PET-MAD-S 1.6 at about 200 K/ps), with springs to keep hot anions from pairing. The learned PET-MAD-S 1.6 annealed each briefly and kept whichever of 470 or more local disturbances, swaps of unlike atoms among them, lowered it, and r²SCAN relaxed it to about zero stress, in our DFT code, which also gave its density and modulus. Such a glass can still settle further, and a deposited film can be more porous, less pure or crystalline.", "atoms_in_a_cell": {"N": 50, "Si": 26, "Ti": 40}, "density_g_cm3": 4.0, "rough_bulk_modulus_GPa": 170.0, "N_within_2.2_Å_of_a_Si_by_cell": [2.0, 2.1, 1.8]}, "definitions": "The guest is one added, neutral atom in a cell of fixed size. No atom is taken out, so a slow reaction with the film could end lower. Its solution energy is that of the lowest site found, over the glass and one atom's share of F₂ gas, in the same method. The activation energy of permeation is that of the highest saddle on the lowest chain of hops found that repeats without end, in whichever direction is easiest, from the same zero, and can be negative. That of diffusion is the difference of the two. Both are for a dilute guest that has found the lowest site, with no pores, surfaces or other guests, and none of the three includes vibrations. A chain restores the glass once in each period, so any easier way that leaves it changed, as by trading places with its atoms, is missed. Sites at which the potential shows that the glass has had a fall of its own aren't used. Where DFT still finds that the glass's moves at the site or the saddle lower it without the guest, that energy counts from the lower glass. The guest's own damage can hide such a fall, and none is taken out of the total energies of the chain and the other places. Vibrations are the guest's own, harmonic, with the host held, and at the saddle the two highest count. All three can be real there, since the unstable mode also moves the host. A zero-point term is to be added to its energy. D can be off by several orders of magnitude, and by most when cold. It's the chain's mean squared jump times the quantum harmonic rate from the lowest site over the highest saddle, with no tunnelling, no other sites filled and no other saddles. Its mean over the cells is geometric. A partial volume comes from the rise in pressure and the host's rough bulk modulus, and so does the estimated change at a relaxed volume, which isn't included in any value. Neighbours are at most 15% farther than the nearest atom, or 28% once each distance is divided by the sum of the two covalent radii. atoms_near gives the x, y and z from the guest, in Å, of the atoms within 3.4 Å. Charges are Bader's.", "means_over_the_cells": {"solution_energy_eV": {"r²SCAN": -4.41, "PBEsol": -4.19, "RPBE": -3.78}, "activation_energy_of_permeation_eV": {"r²SCAN": -1.86, "PBEsol": -1.67, "RPBE": -1.36}, "activation_energy_of_diffusion_eV": {"r²SCAN": 2.56, "PBEsol": 2.52, "RPBE": 2.43}, "zero-point_terms_eV": {"r²SCAN": {"solution_energy": 0.03, "activation_energy_of_permeation": 0.01, "activation_energy_of_diffusion": -0.02}}, "log10_of_D_in_m²_per_s": {"25 °C": {"r²SCAN": -49.7, "PBEsol": -49.0, "RPBE": -47.5, "spread": 2.2}, "100 °C": {"r²SCAN": -41.0, "PBEsol": -40.5, "RPBE": -39.2, "spread": 1.8}, "400 °C": {"r²SCAN": -25.6, "PBEsol": -25.3, "RPBE": -24.6, "spread": 1.0}}, "log10_of_the_ideal_gas's_pressure_in_bar_that_half_fills_the_lowest_site": {"25 °C": {"r²SCAN": -140.0, "PBEsol": -132.4, "RPBE": -118.7, "spread": 21.3}, "100 °C": {"r²SCAN": -110.1, "PBEsol": -104.0, "RPBE": -93.1, "spread": 17.0}, "400 °C": {"r²SCAN": -57.3, "PBEsol": -54.0, "RPBE": -47.9, "spread": 9.4}}}, "methods_agree_on_the_sign_of": {"solution_energy": true, "activation_energy_of_permeation": true}, "methods'_spread_as_a_%_of_the_activation_energy_of_diffusion": 5, "by_cell": {"cell 1": {"search": "On the potential, 220 starts, 100 shakes of the lower sites and 253 rough paths gave sites at 73 places over 1 Å apart, and 43 saddles. No saddles were found to join 7 of the paths that were refined, which count by their highest points. In its further search for the lowest site, 1384 starts had the guest in a host atom's place, and that atom in a hole beside it.", "solution_energy_eV": {"r²SCAN": -4.31, "PBEsol": -4.01, "RPBE": -3.63}, "activation_energy_of_permeation_eV": {"r²SCAN": -1.53, "PBEsol": -1.51, "RPBE": -1.11}, "activation_energy_of_diffusion_eV": {"r²SCAN": 2.78, "PBEsol": 2.5, "RPBE": 2.51}, "r²SCAN": {"lowest_site": {"neighbours_Å": "Ti 2.02, Ti 2.02", "charge_e": -0.79, "cell's_moment_μB": {"with_the_guest": 0.0, "glass_alone": 2.04}, "wavenumbers_per_cm": "127, 357, 423", "partial_volume_Å³": 4.3, "estimated_change_at_a_relaxed_volume_eV": -0.01, "host's_largest_move_Å": "N 0.35", "without_the_guest": "the glass relaxes back", "atoms_near": "Ti 1.13 -0.03 -1.67; Ti 0.03 -1.97 0.42; N -0.99 2.29 -0.71; N 1.68 -1.82 -0.90; Si -1.84 1.82 0.78; Si 2.42 -1.15 0.64; N -1.75 -1.62 1.44; N -0.75 0.30 -2.68; Ti -1.09 0.07 2.65; Si 1.19 -1.04 2.62; N 1.54 1.99 -1.74; Si 0.60 2.95 -0.66; N 3.09 0.24 -0.06; N 0.75 0.68 2.96; Ti -1.44 -1.58 -2.37; Si -1.73 1.68 -2.13; Ti -3.12 -0.39 0.78; N -0.82 -3.17 -0.91"}, "highest_saddle": {"neighbours_Å": "Si 1.76, Ti 2.27, Ti 2.50, Ti 2.73", "charge_e": -0.94, "cell's_moment_μB": {"with_the_guest": 2.16, "glass_alone": 2.04}, "wavenumbers_per_cm": "194, 244, 397", "partial_volume_Å³": 9.7, "estimated_change_at_a_relaxed_volume_eV": -0.05, "host's_largest_move_Å": "Si 1.22", "without_the_guest": "the glass relaxes back", "atoms_near": "Si -1.74 -0.26 -0.15; Ti 0.68 -1.78 1.23; N 1.93 -1.41 -0.56; Ti -0.25 1.83 -1.69; N -1.78 0.45 -1.71; Si 0.87 -1.35 -2.01; N 0.94 0.36 -2.43; Ti 2.50 0.70 -0.82; Si 0.35 1.78 2.05; Si -1.51 -2.57 -0.52; Si -1.99 2.17 0.76; N -0.59 -2.27 -2.01; Ti -1.82 0.35 2.51; Si 1.26 2.88 0.14"}, "total_energies_over_the_lowest_site's_on_the_searches'_settings_eV": {"an_even_sample_of_the_places": [["2 Ti", 0.67], ["3 Ti", 1.41], ["1 Si, 2 Ti", 1.76], ["1 Si, 4 Ti", 1.74], ["1 Si, 2 Ti", 2.55], ["1 Si, 3 Ti", 2.3], ["1 Si, 2 Ti", 3.04], ["1 Si, 2 Ti", 3.36], ["1 Si, 2 Ti", 3.28], ["1 N, 3 Ti", 3.93]], "one_period_of_the_chain": [{"from": "1 Si, 1 Ti", "site_eV": 2.55, "jump_Å": 1.2, "through": "1 Si, 3 Ti", "converged_saddle_eV": 2.85}, {"from": "1 Si, 3 Ti", "site_eV": 2.95, "jump_Å": 0.5, "through": "1 Si, 3 Ti", "top_eV": 2.93}, {"from": "2 Si, 2 Ti", "site_eV": 2.85, "jump_Å": 0.5, "through": "2 Si, 3 Ti", "top_eV": 2.88}, {"from": "1 Si, 3 Ti", "site_eV": 2.77, "jump_Å": 1.2, "through": "1 Si, 2 Ti", "top_eV": 2.72}, {"from": "1 Si, 3 Ti", "site_eV": 1.79, "jump_Å": 0.7, "through": "1 Si, 4 Ti", "top_eV": 1.78}, {"from": "1 Si, 4 Ti", "site_eV": 1.74, "jump_Å": 2.9, "through": "1 Si, 3 Ti", "top_eV": 2.31}, {"from": "1 Si, 2 Ti", "site_eV": 1.47, "jump_Å": 2.2, "through": "1 Si, 1 Ti", "top_eV": 2.49}, {"from": "1 Si, 2 Ti", "site_eV": 2.34, "jump_Å": 1.9, "saddle": "none on the potential"}, {"from": "2 Ti", "site_eV": 0.67, "jump_Å": 1.4, "through": "2 Ti", "top_eV": 1.14}, {"from": "2 N, 3 Ti", "site_eV": 1.15, "jump_Å": 3.8, "through": "1 Si, 1 Ti", "top_eV": 2.26}, {"from": "2 Si, 1 Ti", "site_eV": 1.35, "jump_Å": 2.3, "through": "1 Ti", "rough_path's_top_eV": 1.33}, {"from": "2 Ti", "site_eV": 0.99, "jump_Å": 1.6, "through": "1 Ti", "top_eV": 1.33}, {"from": "2 Si, 1 Ti", "site_eV": 1.14, "jump_Å": 0.5, "saddle": "none on the potential"}, {"from": "2 Si, 1 Ti", "site_eV": 1.42, "jump_Å": 0.3, "saddle": "none on the potential"}, {"from": "2 Si, 1 Ti", "site_eV": 1.34, "jump_Å": 2.4, "through": "1 Ti", "rough_path's_top_eV": 2.34}, {"from": "2 Ti", "site_eV": 1.55, "jump_Å": 0.0, "through": "2 Ti", "top_eV": 1.56}, {"from": "2 Ti", "site_eV": 1.51, "jump_Å": 0.5, "through": "1 Si, 2 Ti", "top_eV": 1.55}, {"from": "1 Si, 2 Ti", "site_eV": 1.54, "jump_Å": 0.4, "through": "2 Ti", "rough_path's_top_eV": 1.82}, {"from": "1 Si, 2 Ti", "site_eV": 1.6, "jump_Å": 3.5, "through": "1 Si, 1 Ti", "top_eV": 2.71}, {"from": "3 Ti", "site_eV": 0.19, "jump_Å": 1.2, "through": "2 Ti", "top_eV": 0.16}, {"from": "2 Ti", "site_eV": 0.18, "jump_Å": 3.1, "saddle": "none on the potential"}, {"from": "1 Si, 1 Ti", "site_eV": 2.43, "jump_Å": 0.6, "through": "1 Si, 1 Ti", "top_eV": 2.51}, {"from": "1 Si, 1 Ti", "site_eV": 2.66, "jump_Å": 0.3, "through": "1 Si, 1 Ti", "top_eV": 2.77}, {"from": "1 Si, 1 Ti", "site_eV": 2.73, "jump_Å": 0.2, "through": "1 Si, 1 Ti", "top_eV": 2.73}]}}}, "cell 2": {"search": "On the potential, 220 starts, 100 shakes of the lower sites and 265 rough paths gave sites at 80 places over 1 Å apart, and 30 saddles. No saddles were found to join 8 of the paths that were refined, which count by their highest points. In its further search for the lowest site, 1380 starts had the guest in a host atom's place, and that atom in a hole beside it.", "solution_energy_eV": {"r²SCAN": -4.22, "PBEsol": -4.01, "RPBE": -3.54}, "activation_energy_of_permeation_eV": {"r²SCAN": -1.99, "PBEsol": -1.8, "RPBE": -1.52}, "activation_energy_of_diffusion_eV": {"r²SCAN": 2.23, "PBEsol": 2.21, "RPBE": 2.02}, "r²SCAN": {"lowest_site": {"neighbours_Å": "Ti 2.01, Ti 2.02", "charge_e": -0.77, "cell's_moment_μB": {"with_the_guest": 1.16, "glass_alone": 1.41}, "wavenumbers_per_cm": "194, 378, 437", "partial_volume_Å³": 2.4, "estimated_change_at_a_relaxed_volume_eV": -0.01, "host's_largest_move_Å": "Ti 1.10", "without_the_guest": "the glass relaxes to another state, at -0.06 eV on the searches' settings, and with only some of those moves to one at -0.10", "atoms_near": "Ti -0.20 0.48 1.94; Ti -1.04 1.69 -0.41; Si 2.18 -0.79 0.10; N 1.29 -1.23 1.67; N -2.06 0.71 1.22; N 1.71 -0.92 -1.60; N 0.33 2.27 1.35; N -1.74 0.50 -2.02; N 0.67 2.08 -1.77; N 2.72 0.85 0.05; N 0.09 -3.08 -0.18; Ti 0.35 -2.31 -2.04; Ti 2.32 1.08 -1.95; Si 0.64 -2.92 1.43"}, "highest_saddle": {"neighbours_Å": "Si 1.76, Ti 1.98", "charge_e": -0.91, "cell's_moment_μB": {"with_the_guest": 1.18, "glass_alone": 1.87}, "wavenumbers_per_cm": "163, 356, 488", "partial_volume_Å³": 8.8, "estimated_change_at_a_relaxed_volume_eV": -0.04, "host's_largest_move_Å": "N 0.28", "without_the_guest": "the glass relaxes back", "atoms_near": "Si -0.93 -0.43 -1.43; Ti 1.81 -0.72 -0.36; N 1.76 1.39 0.49; Si -1.23 -0.55 2.04; N -2.04 0.91 -1.08; Si -1.59 -2.16 -0.16; N -0.90 -2.17 1.43; Ti 0.43 1.38 2.49; Ti -2.70 1.12 0.81; N -1.09 2.37 1.65; N 1.66 -2.63 0.38; Ti 0.43 3.10 0.22; N 0.27 2.79 -1.76"}, "total_energies_over_the_lowest_site's_on_the_searches'_settings_eV": {"an_even_sample_of_the_places": [["2 Ti", 1.08], ["3 Ti", 0.73], ["2 N, 3 Ti", 1.22], ["2 N, 3 Ti", 1.33], ["1 N, 4 Ti", 1.8], ["3 Ti", 2.26], ["1 Si, 1 Ti", 2.33], ["1 Si, 2 Ti", 2.41], ["1 Si, 3 Ti", 2.69], ["1 Si, 3 Ti", 3.47]], "one_period_of_the_chain": [{"from": "1 Si, 2 Ti", "site_eV": 1.05, "jump_Å": 3.5, "through": "1 Si, 1 Ti", "converged_saddle_eV": 2.29}, {"from": "3 N, 2 Si, 3 Ti", "site_eV": 0.86, "jump_Å": 2.5, "through": "1 Si, 4 Ti", "rough_path's_top_eV": 1.65}, {"from": "1 Si, 2 Ti", "site_eV": 1.34, "jump_Å": 1.7, "through": "1 Si, 2 Ti", "top_eV": 1.78}, {"from": "1 N, 3 Ti", "site_eV": 1.43, "jump_Å": 2.4, "through": "1 N, 2 Ti", "top_eV": 2.03}, {"from": "3 Ti", "site_eV": 1.05, "jump_Å": 1.6, "through": "3 Ti", "top_eV": 1.1}, {"from": "2 Ti", "site_eV": 0.26, "jump_Å": 1.1, "through": "2 Ti", "top_eV": 1.33}, {"from": "2 Ti", "site_eV": 1.08, "jump_Å": 3.0, "through": "1 Ti", "top_eV": 2.1}, {"from": "4 Ti", "site_eV": 1.58, "jump_Å": 2.1, "through": "2 Ti", "top_eV": 2.23}, {"from": "3 Ti", "site_eV": 2.26, "jump_Å": 1.2, "through": "3 Ti", "top_eV": 2.25}]}}}, "cell 3": {"search": "On the potential, 220 starts, 100 shakes of the lower sites and 718 rough paths gave sites at 69 places over 1 Å apart, and 64 saddles. No saddles were found to join 24 of the paths that were refined, which count by their highest points. In its further search for the lowest site, 1349 starts had the guest in a host atom's place, and that atom in a hole beside it.", "solution_energy_eV": {"r²SCAN": -4.71, "PBEsol": -4.54, "RPBE": -4.18}, "activation_energy_of_permeation_eV": {"r²SCAN": -2.05, "PBEsol": -1.7, "RPBE": -1.43}, "activation_energy_of_diffusion_eV": {"r²SCAN": 2.67, "PBEsol": 2.84, "RPBE": 2.75}, "r²SCAN": {"lowest_site": {"neighbours_Å": "Si 1.70, Ti 2.28, Ti 2.61, Ti 2.67", "charge_e": -0.9, "cell's_moment_μB": {"with_the_guest": 0.0, "glass_alone": 0.0}, "wavenumbers_per_cm": "222, 289, 535", "partial_volume_Å³": 8.3, "estimated_change_at_a_relaxed_volume_eV": -0.02, "host's_largest_move_Å": "N 4.65", "without_the_guest": "the glass relaxes to another state, at +0.18 eV on the searches' settings", "atoms_near": "Si 1.18 0.80 0.93; Ti 0.78 1.00 -1.89; N 1.16 2.21 -0.07; N -0.44 -0.42 -2.49; Ti -2.52 0.38 0.55; N 0.53 0.82 2.45; Ti -1.05 -1.96 -1.48; N 2.58 -0.23 0.79; N -2.27 -1.59 0.21; N 1.03 -2.73 0.15; N -1.77 2.28 0.48; Si -0.72 -0.22 2.97; Si 2.52 -1.92 0.34; N -0.75 -1.89 2.56; N -2.20 0.50 2.50"}, "highest_saddle": {"neighbours_Å": "Ti 1.99, Ti 2.00", "charge_e": -0.82, "cell's_moment_μB": {"with_the_guest": 0.0, "glass_alone": 0.0}, "wavenumbers_per_cm": "16, 211, 436", "partial_volume_Å³": 9.8, "estimated_change_at_a_relaxed_volume_eV": -0.03, "host's_largest_move_Å": "Si 0.97", "without_the_guest": "the glass relaxes to another state, at -0.01 eV on the searches' settings", "atoms_near": "Ti -1.27 -0.47 1.45; Ti 0.61 1.45 -1.23; Si 0.18 -2.04 -1.26; N -2.52 -0.10 0.09; Si 0.48 2.08 1.57; Si 1.60 -0.57 -2.30; N -1.08 1.44 2.30; Si 1.63 0.17 2.42; N -0.95 1.25 -2.50; Ti -2.33 -1.95 -0.78; Si 2.72 1.72 0.39; N -1.79 -2.51 1.24"}, "total_energies_over_the_lowest_site's_on_the_searches'_settings_eV": {"an_even_sample_of_the_places": [["1 N, 4 Ti", 0.69], ["1 Si, 1 Ti", 1.15], ["3 Ti", 1.79], ["2 Ti", 1.12], ["3 Ti", 2.04], ["1 N, 3 Ti", 2.18], ["3 Ti", 2.4], ["1 Si, 1 Ti", 3.29], ["1 Si, 2 Ti", 3.14], ["1 Si, 2 Ti", 3.52]], "one_period_of_the_chain": [{"from": "1 Si, 3 Ti", "site_eV": 2.1, "jump_Å": 3.2, "through": "1 Si, 2 Ti", "converged_saddle_eV": 2.7}, {"from": "1 Si, 1 Ti", "site_eV": 1.46, "jump_Å": 0.2, "through": "1 Si, 1 Ti", "top_eV": 1.4}, {"from": "1 Si, 1 Ti", "site_eV": 1.25, "jump_Å": 1.4, "through": "1 Si", "top_eV": 1.27}, {"from": "1 Si", "site_eV": 1.25, "jump_Å": 1.3, "saddle": "none on the potential"}, {"from": "1 Si, 1 Ti", "site_eV": 0.83, "jump_Å": 3.6, "through": "1 N, 1 Si, 2 Ti", "top_eV": 1.38}, {"from": "2 Ti", "site_eV": 0.32, "jump_Å": 0.1, "through": "2 Ti", "top_eV": 0.28}, {"from": "2 Ti", "site_eV": 0.22, "jump_Å": 4.5, "through": "1 Si, 2 Ti", "top_eV": 2.53}, {"from": "1 Si, 3 Ti", "site_eV": 2.18, "jump_Å": 0.6, "through": "1 Si, 2 Ti", "top_eV": 2.14}]}}}}, "doubts": ["Some of these results are doubtful; see the notes after them."], "notes_on_the_results": {"doubts": ["In cell 2, some or all of the glass's moves at the lowest site lead, without the guest, to a state 0.13 eV lower in r²SCAN. That energy counts from the lower glass, and the values that rest on it are unsure by as much.", "In cell 3, at the lowest site one of the host's N atoms has moved 4.6 Å, to another place. The search can miss lower sites of that sort, and the way to this one wasn't calculated."]}, "run_times": ["r²SCAN relaxation of the glass alone, in VASP, 3 runs (116 atoms): 669 to 1,014 s each on 16 vCPUs (AMD EPYC, Intel Xeon).", "a map of the guest's sites and hops on the learned potential PET-MAD-S 1.6, 3 runs (117 atoms): 3,528 to 6,897 s each on 32 vCPUs (Intel Xeon).", "r²SCAN single points, relaxations and vibrations at the guest's sites, in VASP, 5 runs (117 atoms): 1,551 to 4,578 s each on 32 vCPUs (AMD EPYC, Intel Xeon).", "final r²SCAN single point without spin, in VASP, 11 runs (116 to 117 atoms): 695 to 1,887 s each on 32 vCPUs (AMD EPYC, Intel Xeon).", "final r²SCAN single point with spin, in VASP, 8 runs (116 to 117 atoms): 2,274 to 4,265 s each on 32 vCPUs (AMD EPYC, Intel Xeon).", "r²SCAN single points with and without spin, in VASP, 8 runs (116 to 117 atoms): 595 to 1,213 s each on 16 vCPUs (AMD EPYC, Intel Xeon).", "final PBEsol single point without spin, in VASP, 11 runs (116 to 117 atoms): 246 to 443 s each on 32 vCPUs (AMD EPYC, Intel Xeon).", "final RPBE single point without spin, in VASP, 11 runs (116 to 117 atoms): 384 to 948 s each on 32 vCPUs (AMD EPYC, Intel Xeon).", "r²SCAN relaxation of the glass with its guest taken out, in VASP, 10 runs (116 atoms): 648 to 1,945 s each on 16 vCPUs (AMD EPYC, Intel Xeon).", "r²SCAN single points, saddles and vibrations along the guest's chains of hops, in VASP, 3 runs (117 atoms): 4,942 to 12,163 s each on 32 vCPUs (AMD EPYC, Intel Xeon).", "the guest in the host's atoms' places, on the learned potential PET-MAD-S 1.6, 3 runs (117 atoms): 2,445 to 3,626 s each on 32 vCPUs (AMD EPYC, Intel Xeon).", "r²SCAN single points of the guest's gas or crystal, in VASP (2 atoms): 250 s on 16 vCPUs (Intel Xeon).", "PBEsol single points of the guest's gas or crystal, in VASP (2 atoms): 228 s on 16 vCPUs (AMD EPYC).", "RPBE single points of the guest's gas or crystal, in VASP (2 atoms): 241 s on 16 vCPUs (AMD EPYC)."]}